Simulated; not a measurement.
{"formula": "CaLaY2As4", "space_group": "P2/m", "property": "optical response and colour of a metal", "method": {"name": "r²SCAN+rVV10", "program": "dft", "known_error": "In our tests on 21 metals, its reflectance near 633 nm missed the measured one by 4 percentage points in the median, but by 19 to 28 in copper, TiN and AuAl₂, and in an earlier test by 38 in VN."}, "notes": ["The spectrum is that of independent particles, without local fields or spin–orbit coupling. The free electrons' damping isn't calculated, but taken as 0.1 eV. The transitions between bands are smeared by 0.1 eV, and their lifetimes, which would smooth peaks and dips, are left out.", "A reflectance is a flat surface's at normal incidence, and the colour is that of its mirror reflection in daylight. They and ε are means over polarisations. The film is free-standing and has that mean ε, and the sunlight is AM1.5G. The sphere is far smaller than the wavelength, and a value for a range is a mean over photon energy. The dip is the lowest clear local minimum from 390 to 750 nm, and its place is only rough.", "r²SCAN+rVV10 misplaces the f levels of La, so the transitions from or to them are unreliable.", "The lowest plasmon is taken as the first energy at which ε₁ rises through zero with an ε₂ under 2, or under 5 if that zero is sharp. The strongest peak of energy loss can lie far higher. Over 8 eV ε₁ often grazes zero, so the plasmon can be many eV wide, and another zero could have counted. Its energy hasn't been tested against measurement."], "values": {"unscreened_plasma_energy_of_free_electrons_eV": 2.79, "least_unscreened_plasma_energy_over_polarisations_eV": 2.55, "polarisation_of_plasmon_and_onset": "in the direction in which the crystal conducts best", "lowest_plasmon_eV": 15.58, "interband_onset_eV": null, "reflectance_percent": {"450 nm": 29, "550 nm": 27, "633 nm": 28, "650 nm": 29}, "permittivity_at_633_nm": {"ε1": 4.0, "ε2": 6.5}, "dip_in_reflectance": {"wavelength_nm": 390, "reflectance_percent": 25}, "interband_ε2": {"0.5 eV": 16, "0.75 eV": 18, "1 eV": 11, "1.25 eV": 10, "1.5 eV": 8.4, "2 eV": 6.3, "3 eV": 5.7, "5 eV": 8.8}, "colour_CIELAB": {"L*": 59, "a*": 2, "b*": -1, "C*": 2}, "sunlight_absorbed_by_an_opaque_piece_percent": 64, "daylight_through_a_10_nm_film_percent": 54, "width_of_hyperbolic_range_eV": 0.0, "absorption_of_a_small_sphere_in_water_um2_per_um3": {"400 to 700 nm": 16, "700 to 1350 nm": 11}, "mean_interband_ε2_from_800_to_2500_nm": 13}, "structure": {"cell": {"a": 7.222, "b": 4.197, "c": 7.337, "beta": 109.31}, "sites": [["Ca", "1a", 0, 0, 0], ["La", "1e", 0.5, 0.5, 0], ["Y", "1f", 0, 0.5, 0.5], ["Y", "1g", 0.5, 0, 0.5], ["As", "2m", 0.2437, 0, 0.7362], ["As", "2n", 0.2532, 0.5, 0.263]], "relaxed_in": "r²SCAN+rVV10", "starting_structure": "a calculated one from the Alexandria database"}, "ground_state": {"method": "r²SCAN+rVV10", "program": "dft", "energy_above_hull_meV_per_atom": 72, "magnetic_order": "none"}, "notes_on_the_results": {"notes": ["The free electrons' plasma energy is 2.79 eV (3.0 at 13° from a, 2.8 along b and 2.6 at 32° from c). The plasmon is given for light polarised in the direction in which the crystal conducts best. That polarisation's ε₁ first rises through zero at 1.02 eV, but with an ε₂ of 11 that is too damped to count as a plasmon. The lowest zero that is sharp, or has little loss, is the plasmon at 15.58 eV.", "Up to 8 eV, the mean ε₂ of the transitions between bands has local peaks of 22 at 0.6 eV and 9.6 at 4.4 eV. For light polarised in the direction in which the crystal conducts best, the ε₂ of the transitions between bands is already over 1 at 0.3 eV, the lowest energy that is looked at, so no onset is given. A clear window, in which it stays under 1 just above the plasmon, is looked for only where the plasmon lies under 5 eV.", "At 633 nm, depending on the polarisation, the reflectance runs from 27 to 30%, a contrast of 2 points by the unrounded values.", "The absorption of a small sphere of it in water has no strong, clear peak between 0.5 and 5 eV, but rises to 41 μm² per μm³ by 5 eV. The sphere's plasmon needs ε₁ near −3.5 and a small ε₂.", "From 5.99 eV to 6.34 eV, ε₁ is negative for one polarisation and positive for another, and that is the widest of several such stretches. But to count as hyperbolic it has to be larger in size than ε₂ in both, and no such range is 0.05 eV wide. Within that stretch it comes nearest at 6.25 eV, where ε is −0.46 + 7.4i at 35° from c and 0.47 + 7.2i at 16° from a."]}, "run_times": {"this_property": ["r²SCAN+rVV10 single point with independent-particle optics (8 atoms, 288 k-points, 72-point k-mesh for the optics, 137 bands, k·p interpolation between the k-points): 35 s on 16 vCPUs (AMD EPYC)."]}}